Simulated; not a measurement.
{"formula": "Ge3N4", "space_group": "P31c", "property": "point defect", "of": {"defect": "interstitial Ge"}, "method": {"name": "DD-RSH-CAM supercell at one k-point, with the atoms held where r²SCAN left them after a search in PBEsol, and corrected for its size", "program": "VASP 6.6.1, with our DFT code for the band gap and the permittivities, and pydefect 0.10.1 for the correction", "known_error": "This sort of defect wasn't checked systematically, but donors' levels deeper than 0.1 eV were 0.4 eV from measured ones on average, and anion vacancies' 0.2 eV."}, "notes": ["Charges from +4 to −2 were calculated, in a supercell of 84 atoms whose images lie 10.1 Å apart. There, at one mean-value k-point, away from Γ, VASP relaxed 30 defect structures with PBEsol, and then, with r²SCAN, the best at each charge that the defect held. A relaxation stops, often at its first step in the second functional, once it is predicted to gain under 4 meV more in the first or 8 meV in the second, and that gain is counted. One that runs out of steps may have up to 50 meV left. The size correction (after Kumagai and Oba) uses a static permittivity of 9.1 to 9.2 by axis.", "Each charge's spin was chosen at a k-point that splits degenerate levels, and in PBEsol unless another came close there, so a higher one may be the true one. Only its likeliest places were calculated, so a lower one may have been missed. Only the nearest neighbours are listed, so longer bonds may be left out.", "The remaining notes are on the crystal's structure and ground state.", "The gap in r²SCAN is typically 20 to 30% too narrow, by our tests."], "caution": "Some of these results are doubtful; see the notes after them.", "structure": {"cell": {"a": 8.215, "c": 5.94}, "sites": [["Ge", "6c", 0.0823, 0.5115, 0], ["Ge", "6c", 0.0859, 0.8326, 0.2963], ["N", "2a", 0, 0, 0.2972], ["N", "2b", "1/3", "2/3", 0.9391], ["N", "6c", 0.0032, 0.6835, 0.0428], ["N", "6c", 0.0447, 0.3884, 0.2722]], "relaxed_in": "r²SCAN", "starting_structure": "a calculated one from the Materials Project"}, "values": {"host_band_gap_eV": 4.52, "stable_charges": [3, 2, 1, 0, -2], "transition_levels": [{"charges": "+3/+2", "above_valence_band_eV": 0.06, "below_conduction_band_eV": 4.47}, {"charges": "+2/+1", "above_valence_band_eV": 3.17, "below_conduction_band_eV": 1.35}, {"charges": "+1/0", "above_valence_band_eV": 3.8, "below_conduction_band_eV": 0.72}, {"charges": "0/-2", "above_valence_band_eV": 4.16, "below_conduction_band_eV": 0.36}]}, "ground_state": {"method": "r²SCAN", "program": "our DFT code", "energy_above_hull_meV_per_atom": 0, "magnetic_order": "none"}, "notes_on_the_results": {"notes": ["VASP then ran DD-RSH-CAM on seven of the defect's structures and on the perfect cell, with the atoms held. Those are the states that were stable in r²SCAN or might become so, and the hybrid hasn't tested any other charge. The valence-band top is the perfect cell's highest level, moved by r²SCAN's step from its k-point to the true top, and the gap of 4.5 eV is DD-RSH-CAM's by our DFT code. DD-RSH-CAM's share of exact exchange falls from 100% at short range to 21% at long range, which is the inverse of the crystal's electronic permittivity, and is half way between at 0.3 Å.", "As the Fermi level rises through the gap, the defect's charge goes from +3 to +2, then +1, then 0, then −2. (+3/+2) lies 0.06 eV above the valence-band top and 4.47 eV below the conduction-band bottom. (+2/+1) lies 3.17 eV above the valence-band top and 1.35 eV below the conduction-band bottom. (+1/0) lies 3.80 eV above the valence-band top and 0.72 eV below the conduction-band bottom. (0/−2) lies 4.16 eV above the valence-band top and 0.36 eV below the conduction-band bottom. It takes more than one electron at once (negative U), and there the charge −1 lies 0.11 eV higher.", "Counting from the valence-band top, the study from r²SCAN's energies, in HSE06's gap of 3.8 eV, has (+2/+1) at 2.76 eV; (+1/0) at 3.10 eV; (0/−2) at 3.51 eV. That puts (+2/+1) 1.03 eV, (+1/0) 0.70 eV and (0/−2) 0.29 eV below HSE06's conduction-band bottom.", "At a charge of +2, it has 1 N at 2.10 Å. At a charge of +1, with one unpaired electron and 60% of the atoms' spin on one Ge, it has 2 N at 2.09 to 2.38 Å. At a charge of +3, with one unpaired electron and 70% of the atoms' spin on one Ge and two N, it has 4 N at 2.02 to 2.39 Å. At a charge of 0, it has 2 N at 2.12 to 2.37 Å and 1 Ge at 2.52 Å. At a charge of −2, it has 1 N at 2.13 Å.", "At a charge of +4, DD-RSH-CAM leaves a force of 0.9 eV/Å, net of any in the perfect cell, on an atom of a localised state that misses being stable by 0.02 eV, so that state might gain up to some tenths of an eV by relaxing.", "That near the valence-band top, and at so high a charge, (+3/+2) may not lie in the gap at all, given the error of the correction for the cell's size.", "In the study in r²SCAN, the last hole at a charge of +3 is bound hardly more deeply, if at all, than one that traps itself in the perfect crystal, which gains perhaps 0.27 eV with its self-interaction avoided. So it may belong or pass to the host, and that charge may not be stable."]}, "run_times": {"this_property": ["Our DFT code, r²SCAN DFPT permittivity and Born charges with their ground state (28 atoms, 80 k-points, further k-points of its own for the field's response): 53 s on 16 vCPUs (AMD EPYC).", "Our DFT code, RPA@r²SCAN dielectric matrix at one q-point with its ground state (28 atoms, 2 k-points, 1,448 empty bands, 150 eV screening cutoff): 38 s on 16 vCPUs (AMD EPYC).", "Our DFT code, DD-RSH-CAM single point (28 atoms, 36 k-points): 85 s on 16 vCPUs (AMD EPYC).", "Our DFT code, DD-RSH-CAM's screened stand-in single point with band energies (28 atoms, 36 k-points, bands at 1 k-point): 2.9 min on 16 vCPUs (AMD EPYC).", "Our DFT code, r²SCAN single point (28 atoms, 36 k-points): 20 s on 4 vCPUs (AMD EPYC).", "Our DFT code, HSE06 single point with band energies (28 atoms, 36 k-points, bands at 1 k-point): 1.8 min on 16 vCPUs (AMD EPYC).", "Our DFT code, r²SCAN single point with band energies (28 atoms, 80 k-points, bands at 4 k-points): 23 s on 4 vCPUs (AMD EPYC).", "Our DFT code, r²SCAN DFPT Γ-point phonons, permittivity and Born charges with their ground state (28 atoms, 80 k-points, further k-points of its own for the field's response): 2.8 min on 16 vCPUs (AMD EPYC).", "pydefect, finite-size charge corrections, 38 runs: 2 to 3 s each on 4 vCPUs, summing to 88 s.", "Its runs, timed or not, include those on the perfect crystal, and the semilocal search for the defect's structures."]}}